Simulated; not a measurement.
{"formula": "Sr2InTaO6", "space_group": "Fm-3m", "property": "band gap", "method": {"name": "HSE06, without phonons or spin–orbit coupling, but for the values that name the coupling", "program": "dft"}, "notes": ["The change that spin–orbit coupling makes to the gap is from HSE06 made self-consistent with it."], "values": {"band_gap_eV": 5.96, "gap_type": "direct", "valence_top_at": "Γ", "conduction_bottom_at": "Γ", "least_direct_gap_eV": 5.96, "band_gap_with_spin_orbit_eV": 5.89, "least_direct_gap_with_spin_orbit_eV": 5.89}, "measured": ["Measured on Sr2TaInO6 (P21/c): band gap 3.84 eV (powder, diffuse reflectance)."], "structure": {"cell": {"a": 8.174}, "sites": [["Sr", "8c", 0.25, 0.25, 0.25], ["In", "4a", 0, 0, 0], ["Ta", "4b", 0.5, 0.5, 0.5], ["O", "24e", 0.2589, 0, 0]], "relaxed_in": "r²SCAN", "starting_structure": "a calculated one from the Materials Project"}, "ground_state": {"method": "r²SCAN", "program": "dft", "energy_above_hull_meV_per_atom": 38, "band_gap_eV": 4.9, "band_gap_with_spin_orbit_eV": 4.79, "magnetic_order": "none"}, "notes_on_the_results": {"notes": ["The remaining notes are on the crystal's structure and ground state.", "The crystal lies 38 meV per atom above another structure of this formula, a measured one (COD 1544359) in space group P2_1/c."], "on_the_method": {"known_error": "In our tests on 35 oxides of early transition metals to which it gave over 4 eV, HSE06's gap was always wider than the measured one, mostly an edge of absorption, by 1.0 eV on average."}}, "run_times": {"this_property": ["HSE06 single point, 2 runs (10 atoms): 6 s (3×3×3 k-mesh) and 8 s (4×4×4 k-mesh) on 16 vCPUs (AMD EPYC).", "HSE06+SOC single point (10 atoms, 3×3×3 k-mesh): 26 s on 16 vCPUs (AMD EPYC).", "Together these used 11 vCPU-minutes."]}}